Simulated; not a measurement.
{"formula": "LaAg2Al", "space_group": "Pnma", "property": "orbital make-up of the electronic states", "method": {"name": "r²SCAN, with Löwdin's projections of the states", "program": "our DFT code", "known_error": "In our tests on 61 crystals, our DFT code and VASP agreed within 0.05 eV on a centre and 1 point on a share nine times in ten, but another choice of orbitals often changes a share by 10 to 60% of itself, and typically moves a centre by 0.1 eV, or by 0.3 for an early metal's d and 0.7 for a metal's p."}, "notes": ["Our DFT code projects the states on free atoms' orbitals, made orthogonal by Löwdin's method, and our own script averages over energy, so counts and shares are approximate.", "A shell's centre is the mean energy of the middle 80% of its filled states, over all its element's atoms, and its marks are the means around their 10% and 90% points. Its count includes its share of the bonds, so a formally empty shell has one too.", "Energies are from the Fermi level, and states are counted down to −12 eV, or −17 for La 5d and Al 3p. A shell may have gaps between its marks, so its centre is a mean and needn't be a level. Weight in a distant band can pull a mark far out, and the centre too.", "Densities of states are of both spins, and are converged to about 5%, except beside narrow peaks and in dips. Those at the Fermi level are averaged over about 0.1 eV, so beside a steep edge they take in its tail.", "The rest of the states lies in shells that aren't named, such as most elements' outer s, or in no orbital, as between the atoms. Most metals' empty p shells aren't projected on, so their neighbours' counts and shares take in part of that weight.", "The d shell of La is wide enough to take in part of the neighbours' states, so its weight in the filled states and at the Fermi level can be too high.", "The f shell of La is empty in the free atom, so its count is mixed in from other states, and its weight in the filled states and at the Fermi level depends much on the projection."], "values": {"filled_shells": {"La 5d": {"electrons_per_atom": 2.3, "centre_eV": -2.1, "lower_mark_eV": -5.8, "upper_mark_eV": -0.2}, "La 4f": {"electrons_per_atom": 0.1, "centre_eV": -1.86, "lower_mark_eV": -5.5, "upper_mark_eV": -0.2}, "Ag 4d": {"electrons_per_atom": 9.7, "centre_eV": -5.26, "lower_mark_eV": -6.0, "upper_mark_eV": -4.5}, "Al 3p": {"electrons_per_atom": 2.5, "centre_eV": -2.24, "lower_mark_eV": -5.6, "upper_mark_eV": -0.3}}, "states_at_the_fermi_level_per_eV_per_atom": 0.58, "mean_states_per_eV_per_atom_in_ranges_from_the_fermi_level": {"−1.5 to 0 eV": 0.51, "−0.3 to 0 eV": 0.64, "0 to 0.3 eV": 0.5, "0 to 1.5 eV": 0.56}, "shares_at_the_fermi_level_percent": {"La 5d": 48, "Al 3p": 24, "Ag 4d": 5, "La 4f": 4, "the rest": 19}, "states_at_the_fermi_level_per_eV_per_atom_of_its_element": {"La 5d": 1.11, "La 4f": 0.09, "Ag 4d": 0.055, "Al 3p": 0.56}}, "structure": {"cell": {"a": 8.62, "b": 7.095, "c": 5.84}, "sites": [["La", "4c", 0.056, 0.25, 0.1529], ["Ag", "8d", 0.1752, 0.0521, 0.6142], ["Al", "4c", 0.3864, 0.25, 0.8456]], "relaxed_in": "r²SCAN", "starting_structure": "a calculated one from the Alexandria database"}, "ground_state": {"method": "r²SCAN", "program": "our DFT code", "energy_above_hull_meV_per_atom": 43, "magnetic_order": "none"}, "notes_on_the_results": {"notes": ["Within 1.5 eV of the Fermi level the density of states, per eV and atom and averaged over about 0.1 eV, is highest (0.92) at the upper end of that range. Within 1.5 eV of the Fermi level it is lowest (0.37) at the lower end of that range."]}, "run_times": {"this_property": ["Our DFT code, r²SCAN single point with density of states (16 atoms, 120 k-points, 880-point k-mesh for the density of states): 48 s on 16 vCPUs (AMD EPYC)."]}}